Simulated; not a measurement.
{"formula": "Ti3NiIr2Zn2Al", "space_group": "Amm2", "property": "magnetic moments under pressure", "method": {"name": "r²SCAN, from cells of slightly less and more volume with the shape and atoms relaxed, at 0 K", "program": "dft", "known_error": "In our tests of r²SCAN on three strongly magnetic metals, the net moment's fall with pressure was within 12% of the measured one in two of them, but three times too small in YFe₂, and in 29 crystals whose d ln m/d ln V was 1 or more, another meta-GGA found no magnetic order in half, and typically differed by a factor of two in the rest."}, "notes": ["The values leave out spin–orbit coupling."], "caution": "The crystal's structure or ground state is in some doubt; see the notes after the results.", "values": {"log_moment_slope_with_log_volume": null, "hydrostatic_bulk_modulus_GPa": 176}, "structure": {"cell": {"a": 2.938, "b": 12.421, "c": 7.13}, "sites": [["Ti", "2a", 0, 0, 0], ["Ti", "4d", 0, 0.1974, 0.4292], ["Ni", "2a", 0, 0, 0.618], ["Ir", "4e", 0.5, 0.1632, 0.1242], ["Zn", "4e", 0.5, 0.1363, 0.7543], ["Al", "2b", 0.5, 0, 0.3544]], "relaxed_in": "r²SCAN", "starting_structure": "a calculated one from the Open Quantum Materials Database"}, "ground_state": {"method": "r²SCAN", "program": "dft", "energy_above_hull_meV_per_atom": 30, "magnetic_order": "ferromagnetic", "kind_of_order_is_decided_in_this_method": false}, "notes_on_the_results": {"notes": ["With 2% less and more volume (steps of 0.02 in ln V), and the shape and atoms relaxed, in the same magnetic order, the pressure changes by +3.67 and −3.35 GPa, which is a bulk modulus of 176 GPa. Each 1% of volume changes a by 0.39%, b by 0.30% and c by 0.30%.", "The moments are too weak for a slope, at 0.030 μB per atom. From the squeezed cell to the stretched one, the integral of the spin density's size is 0.029, 0.030 and 0.031 μB per atom.", "The remaining notes are on the crystal's structure and ground state.", "The magnetic order is undecided, since the lowest states are too close to rank with confidence. DFT often gives a metal weak moments that the real one lacks, so this one's may not be real."]}, "run_times": {"this_property": ["r²SCAN relaxation in a fixed cell, 9 runs (9 atoms, 660 k-points, spin-polarised): from 46 s (5 steps) to 1.9 min (4 steps) on 16 vCPUs, summing to 12 min."]}}